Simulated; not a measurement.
{"material": "amorphous SiO₂/largely crystalline HfO₂ with an oxide layer of Eu, at 3.6×10¹⁴ cations/cm²", "family": "thinner and thicker dipole layers between amorphous silica and largely crystalline hafnia", "design": {"dopant": "Eu", "codopant": null, "share": 50, "cations": 4}, "added_cations_1e14_per_cm2": {"Eu": 3.63}, "method": "Learned potentials made this structure. NEP89 quenched the two films, and PET-MAD relaxed them, and then, with every mass set to 25 u, melted the middle of the stack at 5000 K, held it at 3200 K for 4.5 ps, cooled it to 1400 K in 9 ps and then to 100 K, and relaxed it. r²SCAN in VASP at 420 eV (PAW, Γ point, dipole correction) then relaxed it for up to 12 steps, towards 0.12 eV/Å. Atoms tagged 0 stayed where the potentials put them, and those tagged 2 moved as one body. A threshold shift is the vacuum step of a blank, which is the same stack with a layer of HfO₂, less this stack's. The learned potential is poor for open 4f shells, so it melted Y in place of Eu, and only the DFT relaxation tells the two apart. There Eu is trivalent, with its 4f electrons held in the core, so their levels are left out of the gap. Our DFT code has no PAW file of Eu, Gd or Yb with 4f in the core, so VASP calculated these cells. The undoped ones are our DFT code's. The blank's layer has as many cations as this one. What HSE06 adds to the blank is taken from a blank with eight. No cell was tested for whether bonds still join the silica to the hafnia.", "check_against_measurements": "At this dose the method failed its check. With La, Al and Y, mean shifts from the blank were 0.165 V off, where predicting no shift gives 0.166, though the three came out in the measured order. From the stack with no layer, which wasn't the check's zero, they were 0.05 V off. The measured values were interpolated or scaled from other doses, and the other elements and quantities are unchecked at this one. No measured shift was compared for Eu.", "limits": "There is no silicon channel, gate metal or fixed charge, and the layer was put at the interface by hand. The potentials have no explicit long-range electrostatics. PET-MAD's energies favour large dipoles more than r²SCAN's do, so it probably exaggerates differences between layers. The slab's free faces can set its gap. The melt's height is fixed by an assumed volume for each oxide, which the added thickness mostly repeats.", "note": "This is one small glass. Its step scatters from glass to glass by 0.6 to 1.2 V, depending on the layer, so only the mean of many is a prediction. A state's shares are of its weight inside VASP's PAW spheres, and another division would give other shares.", "zero_of_the_shifts": "The blank only adds HfO₂ to HfO₂, which should shift nothing, yet its vacuum step lies 0.21 ± 0.05 V from that of the stack with no layer, for an unknown cause. So the zero of these shifts is unsure by about that much, and those from the blank were mostly more negative than the measured ones.", "threshold_shift_of_all_cells_V": {"mean": -0.26, "standard_error": 0.078, "cells": 127, "mean_from_the_stack_with_no_layer": -0.049}, "r2SCAN": {"vacuum_step_hafnia_less_silica_eV": -1.028, "slab_gap_eV": 4.347, "highest_filled_state_shares": {"Si": 0.0, "O": 0.85, "Hf": 0.08, "Eu": 0.08}, "lowest_empty_state_shares": {"Si": 0.0, "O": 0.15, "Hf": 0.85, "Eu": 0.0}, "threshold_shift_V": -0.232, "largest_force_left_eV_per_angstrom": 0.166, "dopants": {"Eu": {"effective_coordination_number": 5.38, "oxygen_bond_angstrom": 2.287, "share_of_its_oxygens_on_Si": 0.45, "share_of_its_oxygens_on_Hf": 0.59}}, "Si_O_Si_bridges": 43, "oxygens_on_one_Si": 10, "O_O_bonds": 0}, "structure_from_the_learned_potentials": {"cell_angstrom": [10.5, 10.5, 28.0], "elements": "Si O Si O O O O O O Si O O O O Si Si O Si O Si O O O O Si O Si Si O O Si O O Si Si Si O O O Si O Si O O O Si Si Si Si O O O O O O O O O O O Si Si O O Si O O Si O O O O O O O Hf Hf O O Hf O O O Hf O O Hf O Hf O O Hf O Hf O O Hf Hf O O Hf O O Hf O O O O Hf Hf Hf O O O O O Hf O Hf O O O O O O O O Hf Hf O O O Hf Hf Hf O O O O O O Hf Hf O Eu O O O Eu O Eu Eu O O", "tags": "0001010000110101000111100111100111110110010100100001100100011101111000111121211111212121212121111122121121212222111221222221121112212212122212221111111111", "positions_angstrom": [[9.522, 5.212, 6.453], [1.116, 10.161, 7.664], [8.882, 2.516, 6.446], [1.82, 9.675, 11.636], [2.77, 6.05, 5.621], [8.358, 3.069, 12.352], [8.828, 3.955, 5.669], [6.67, 3.954, 9.019], [2.35, 8.626, 5.739], [1.227, 9.735, 6.074], [10.404, 7.82, 12.486], [10.012, 5.304, 12.272], [7.623, 1.512, 6.179], [4.623, 8.123, 10.246], [9.323, 7.994, 6.393], [3.376, 4.413, 9.188], [2.025, 3.406, 5.358], [4.542, 7.228, 8.904], [2.175, 1.933, 7.409], [3.038, 0.207, 11.025], [8.39, 1.001, 10.787], [0.585, 1.382, 9.601], [2.462, 1.615, 11.636], [5.944, 7.46, 8.085], [6.15, 8.318, 6.705], [4.479, 10.283, 11.56], [9.27, 6.699, 11.891], [10.085, 7.953, 9.482], [2.961, 0.305, 9.418], [8.635, 5.38, 7.821], [1.447, 2.0, 5.952], [6.81, 9.478, 10.441], [6.16, 2.293, 10.923], [8.321, 0.018, 17.855], [9.558, 3.898, 11.657], [2.05, 3.236, 11.577], [1.71, 0.561, 5.231], [4.242, 3.078, 9.434], [5.864, 8.346, 12.749], [3.375, 7.465, 6.189], [9.518, 6.581, 5.611], [7.386, 1.856, 11.858], [7.717, 8.217, 6.285], [4.257, 5.733, 9.506], [3.365, 7.484, 7.814], [2.111, 4.739, 6.334], [1.454, 8.017, 11.712], [8.258, 4.146, 8.796], [6.875, 0.624, 7.345], [3.033, 4.495, 7.63], [9.944, 7.774, 7.899], [6.891, 0.98, 13.038], [0.402, 2.987, 11.802], [5.924, 9.937, 6.798], [8.842, 2.826, 8.044], [9.533, 9.421, 10.041], [4.935, 7.755, 5.734], [0.576, 4.932, 6.833], [10.242, 9.147, 5.704], [1.064, 7.752, 10.124], [8.102, 10.191, 9.81], [5.773, 2.688, 9.422], [5.98, 1.523, 8.338], [9.127, 6.927, 10.291], [5.484, 8.992, 11.336], [9.074, 4.191, 10.164], [7.85, 6.64, 12.57], [1.67, 0.915, 8.561], [10.326, 1.927, 6.074], [8.086, 10.448, 8.191], [2.125, 4.09, 10.178], [2.542, 7.181, 12.437], [4.587, 3.591, 18.19], [10.118, 6.894, 16.958], [1.422, 4.722, 22.765], [0.026, 0.353, 15.492], [8.428, 6.167, 21.234], [8.197, 8.527, 14.671], [8.339, 6.686, 18.97], [10.448, 7.898, 18.683], [9.733, 4.248, 17.674], [1.391, 1.172, 19.203], [6.67, 2.331, 20.759], [10.495, 2.54, 18.494], [1.416, 2.278, 22.702], [6.964, 9.657, 17.99], [3.171, 3.574, 22.341], [6.86, 4.229, 17.355], [6.672, 3.581, 22.345], [8.428, 5.984, 15.156], [4.925, 9.972, 22.761], [3.096, 2.152, 18.559], [10.169, 7.574, 20.744], [3.098, 7.651, 18.686], [8.357, 1.409, 18.779], [1.399, 6.363, 19.101], [6.341, 2.572, 18.396], [4.919, 10.405, 17.209], [6.675, 10.301, 20.948], [8.428, 9.979, 22.759], [8.333, 5.585, 17.133], [3.175, 5.045, 20.949], [1.613, 8.867, 18.378], [6.439, 7.741, 18.658], [10.172, 10.3, 20.937], [8.668, 0.328, 16.286], [3.17, 2.324, 20.753], [5.257, 5.921, 14.802], [4.926, 0.915, 21.239], [10.175, 8.828, 22.327], [1.423, 0.912, 21.226], [10.164, 2.328, 20.747], [6.262, 1.415, 16.804], [6.542, 6.808, 16.925], [3.296, 6.607, 17.044], [8.424, 2.286, 22.71], [4.926, 6.163, 21.238], [3.271, 0.939, 17.03], [3.177, 8.826, 22.331], [6.686, 7.579, 20.752], [3.179, 7.572, 20.748], [3.177, 10.297, 20.94], [4.919, 4.724, 22.769], [9.469, 9.566, 18.391], [0.39, 1.814, 16.736], [1.425, 7.531, 22.697], [4.945, 1.158, 19.124], [10.1, 7.354, 14.951], [6.814, 7.116, 14.208], [8.435, 7.535, 22.709], [6.674, 5.052, 20.955], [5.333, 9.458, 15.562], [8.423, 0.919, 21.233], [1.424, 6.158, 21.23], [4.838, 5.26, 16.832], [4.918, 2.281, 22.715], [4.974, 6.345, 19.092], [4.93, 7.532, 22.707], [8.424, 4.729, 22.766], [10.174, 5.046, 20.945], [1.7, 3.606, 18.42], [6.68, 8.829, 22.337], [10.171, 3.575, 22.337], [1.426, 9.972, 22.752], [1.444, 5.217, 16.96], [3.285, 4.424, 15.897], [2.783, 3.978, 12.735], [1.076, 6.036, 14.862], [7.038, 10.402, 14.81], [10.156, 0.806, 13.682], [0.066, 0.705, 11.589], [3.095, 5.638, 13.983], [4.675, 8.88, 18.535], [0.585, 8.989, 15.387]]}, "structure_after_r2SCAN": {"cell_angstrom": [10.5, 10.5, 28.0], "elements": "Si O Si O O O O O O Si O O O O Si Si O Si O Si O O O O Si O Si Si O O Si O O Si Si Si O O O Si O Si O O O Si Si Si Si O O O O O O O O O O O Si Si O O Si O O Si O O O O O O O Hf Hf O O Hf O O O Hf O O Hf O Hf O O Hf O Hf O O Hf Hf O O Hf O O Hf O O O O Hf Hf Hf O O O O O Hf O Hf O O O O O O O O Hf Hf O O O Hf Hf Hf O O O O O O Hf Hf O Eu O O O Eu O Eu Eu O O", "tags": "0001010000110101000111100111100111110110010100100001100100011101111000111121211111212121212121111122121121212222111221222221121112212212122212221111111111", "positions_angstrom": [[9.522, 5.212, 6.453], [1.116, 10.161, 7.664], [8.882, 2.516, 6.446], [1.837, 9.793, 11.614], [2.77, 6.05, 5.621], [8.373, 3.094, 12.31], [8.828, 3.955, 5.669], [6.67, 3.954, 9.019], [2.35, 8.626, 5.739], [1.227, 9.735, 6.074], [10.488, 7.975, 12.437], [9.929, 5.392, 12.33], [7.623, 1.512, 6.179], [4.62, 8.177, 10.207], [9.323, 7.994, 6.393], [3.389, 4.433, 9.184], [2.025, 3.406, 5.358], [4.542, 7.228, 8.904], [2.175, 1.933, 7.409], [3.055, 0.318, 11.009], [8.388, 1.084, 10.684], [0.607, 1.386, 9.626], [2.493, 1.731, 11.628], [5.944, 7.46, 8.085], [6.15, 8.318, 6.705], [4.489, 10.364, 11.527], [9.316, 6.84, 11.93], [10.099, 7.997, 9.473], [2.986, 0.36, 9.402], [8.635, 5.38, 7.821], [1.447, 2.0, 5.952], [6.814, 9.518, 10.446], [6.126, 2.346, 10.928], [8.437, 0.582, 17.921], [9.558, 3.991, 11.658], [2.072, 3.352, 11.618], [1.71, 0.561, 5.231], [4.227, 3.082, 9.406], [5.785, 8.394, 12.731], [3.375, 7.465, 6.189], [9.518, 6.581, 5.611], [7.399, 1.891, 11.779], [7.717, 8.217, 6.285], [4.297, 5.735, 9.498], [3.365, 7.484, 7.814], [2.111, 4.739, 6.334], [1.508, 8.14, 11.625], [8.258, 4.146, 8.796], [6.875, 0.624, 7.345], [3.033, 4.495, 7.63], [9.944, 7.774, 7.899], [6.996, 0.913, 12.909], [0.425, 3.117, 11.78], [5.924, 9.937, 6.798], [8.842, 2.826, 8.044], [9.525, 9.446, 10.041], [4.935, 7.755, 5.734], [0.576, 4.932, 6.833], [10.242, 9.147, 5.704], [1.108, 7.857, 10.053], [8.104, 10.215, 9.804], [5.756, 2.697, 9.408], [5.98, 1.523, 8.338], [9.195, 6.952, 10.316], [5.465, 9.052, 11.315], [9.083, 4.246, 10.155], [7.942, 7.008, 12.648], [1.67, 0.915, 8.561], [10.326, 1.927, 6.074], [8.086, 10.448, 8.191], [2.162, 4.189, 10.212], [2.631, 7.305, 12.285], [4.675, 4.205, 18.238], [10.13, 7.484, 16.92], [1.494, 5.403, 22.708], [0.363, 0.919, 15.601], [8.499, 6.848, 21.178], [8.246, 8.958, 14.674], [8.38, 7.287, 18.944], [10.506, 8.476, 18.632], [9.75, 4.852, 17.747], [1.471, 1.783, 19.149], [6.742, 3.012, 20.702], [10.563, 3.167, 18.501], [1.488, 2.959, 22.645], [7.029, 10.281, 17.85], [3.243, 4.255, 22.284], [6.899, 4.846, 17.385], [6.744, 4.262, 22.288], [8.51, 6.437, 15.172], [4.997, 10.654, 22.704], [3.152, 2.802, 18.523], [10.241, 8.255, 20.687], [3.16, 8.316, 18.611], [8.437, 2.005, 18.79], [1.482, 7.033, 19.074], [6.423, 3.187, 18.408], [4.986, 11.085, 17.149], [6.747, 10.982, 20.891], [8.5, 10.66, 22.702], [8.384, 6.164, 17.148], [3.247, 5.726, 20.892], [1.633, 9.463, 18.194], [6.515, 8.385, 18.591], [10.244, 10.981, 20.88], [9.013, 0.804, 16.413], [3.242, 3.005, 20.696], [5.353, 6.285, 14.869], [4.997, 1.596, 21.182], [10.247, 9.509, 22.27], [1.495, 1.593, 21.169], [10.236, 3.009, 20.69], [6.399, 2.056, 16.794], [6.628, 7.436, 16.863], [3.378, 7.196, 17.022], [8.495, 2.967, 22.654], [4.997, 6.844, 21.181], [3.312, 1.582, 16.974], [3.249, 9.507, 22.274], [6.757, 8.26, 20.696], [3.251, 8.253, 20.692], [3.249, 10.978, 20.884], [4.991, 5.406, 22.712], [9.391, 10.066, 18.667], [0.504, 2.54, 16.716], [1.497, 8.212, 22.64], [5.005, 1.789, 19.067], [10.149, 7.87, 14.921], [6.882, 7.512, 14.266], [8.507, 8.216, 22.652], [6.746, 5.733, 20.898], [5.376, 10.16, 15.506], [8.495, 1.6, 21.176], [1.496, 6.84, 21.174], [4.904, 5.834, 16.876], [4.99, 2.962, 22.658], [5.052, 7.02, 19.042], [5.002, 8.213, 22.65], [8.496, 5.41, 22.709], [10.246, 5.727, 20.888], [1.747, 4.232, 18.52], [6.752, 9.51, 22.28], [10.243, 4.256, 22.28], [1.498, 10.654, 22.695], [1.48, 5.799, 16.964], [3.349, 4.903, 16.015], [2.773, 4.096, 12.803], [1.125, 6.545, 14.812], [7.279, 10.958, 14.954], [10.31, 1.272, 13.831], [0.039, 0.804, 11.682], [3.185, 5.903, 13.954], [4.741, 9.516, 18.418], [0.657, 9.485, 15.317]]}, "run_times": ["melt and quench of 2 cells with the learned potential PET-MAD, 64 runs (154 atoms): 1,886 to 5,614 s each on 4 vCPUs (AMD EPYC, Intel Xeon).", "r²SCAN relaxation in VASP, 127 runs (154 atoms): 874 to 3,984 s each on 16 vCPUs (AMD EPYC, Intel Xeon).", "HSE06 single point in VASP, 4 runs (154 atoms): 1,485 to 1,872 s each on 16 vCPUs (AMD EPYC, Intel Xeon)."]}